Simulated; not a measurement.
{"formula": "Ba2Cu2GaF12", "space_group": "P-1", "property": "lattice thermal conductivity", "of": {"temperature_K": 300}, "method": {"name": "the phonons' Boltzmann equation with three-phonon, four-phonon and isotope scattering but none by spins, and wave-like tunnelling between branches, on forces from r²SCAN", "program": "The DFT code, phono3py 4.13 and FourPhonon 1.3, with our own scripts for the force constants", "known_error": "In our test of r²SCAN near 300 K on 44 crystals that are bonded in three dimensions, it lay typically 13% above single crystals' measured values and 50% above polycrystals', and one in ten was off by a factor of 2. None of those was a metal or a magnet, or held hydrogen."}, "notes": ["The crystal is taken as perfectly ordered, and any mixing of its elements on one kind of site, as in a solid solution, would usually lower the conductivity, and greatly if their masses differ widely.", "The conductivity is a mean over directions, for the perfect lattice as it is at 0 K, whether or not that survives to this temperature.", "The force constants were fitted to the forces in 70 randomly displaced supercells, without the long-range forces of Born charges, for which the crystal's gap in r²SCAN is too narrow.", "The forces are those of the antiferromagnetic state that was calculated, at 0 K. Heat that the spins carry is left out, and so is their scattering of phonons. That scattering would lower the lattice's part, above all where the spins are disordered. In our test at 300 K, MnF₂, MnO and MnTe, and NiO and Fe₂O₃ with a U, came out at 0.7 to 1.4 times their measured conductivities, but Cr₂O₃ at 3.4 times.", "The strongest bonds set the cubic forces' share, which says little of a loosely held atom.", "The carriers' medians are weighted by the heat that each mode carries, and that of the free path needn't be the product of the other two. These medians follow whichever modes still carry the heat, so more scattering can raise them.", "Branches are counted from the lowest at each wavevector.", "The phonons' mesh has 441 wavevectors, and a listed mode's share of the heat is that of all its equivalent wavevectors together. The modes nearest Γ also stand for the longer waves that the mesh misses, so their shares, and those of the lowest frequencies, depend on the mesh.", "Tunnelling between branches is in the conductivity, and is left out of the shares of the heat and of the medians.", "The heat capacity and the diffusivity too are the vibrations' alone.", "Wavevectors q are in the reciprocal axes of the conventional cell.", "The remaining notes are on the crystal's structure and ground state.", "r²SCAN can choose the wrong magnetic order, or give one to a crystal that really has none."], "caution": "The crystal's structure or ground state is in some doubt; see the notes after the results.", "structure": {"cell": {"a": 5.27, "b": 6.861, "c": 7.363, "alpha": 64.51, "beta": 70.33, "gamma": 73.81}, "sites": [["Ba", "2i", 0.2064, 0.2944, 0.2664], ["Cu", "2i", 0.4441, 0.7251, 0.3316], ["Ga", "1a", 0, 0, 0], ["F", "2i", 0.0422, 0.7208, 1.0042], ["F", "2i", 0.0947, 0.8893, 0.2606], ["F", "2i", 0.2556, 0.4681, 0.5407], ["F", "2i", 0.3271, 0.847, 0.5347], ["F", "2i", 0.3734, 1.0173, 0.8513], ["F", "2i", 0.4696, 0.4041, 0.8611]], "relaxed_in": "r²SCAN", "starting_structure": "a guess, made by putting other elements into another crystal's structure, and relaxing or resizing it with learned potentials"}, "values": {"conductivity_W_per_m_K": 1.7, "conductivity_by_axis_W_per_m_K": {"a": 1.8, "b": 1.7, "c": 1.6}, "principal_conductivities_W_per_m_K": [1.5, 1.7, 2.0], "isotopically_pure_conductivity_W_per_m_K": 1.8, "conductivity_in_100_nm_grains_W_per_m_K": 1.5, "conductivity_by_axis_within_one_100_nm_grain_W_per_m_K": {"a": 1.6, "b": 1.4, "c": 1.4}, "frequency_below_which_heat_is_carried_in_100_nm_grains_cm-1": {"50%": 52, "90%": 232}, "percent_of_heat_by_the_lowest_three_branches_in_100_nm_grains": 65, "lattice_thermal_diffusivity_mm2_per_s": 0.64, "isochoric_heat_capacity_MJ_per_m3_K": 2.72, "heat_carriers": {"median_free_path_nm": 12, "median_speed_km_per_s": 2.2, "median_lifetime_ps": 5.2, "percent_of_heat_capacity_that_carries_half_the_heat": 0.71}, "frequency_below_which_heat_is_carried_cm-1": {"50%": 45, "90%": 202}, "percent_of_heat_by_frequency_cm-1": {"0 to 50": 55, "50 to 100": 25, "100 to 150": 7, "150 to 200": 3, "200 to 250": 3, "250 to 300": 3, "over 300": 4}, "percent_of_heat_by_branch": {"1": 23, "2": 24, "3": 25, "4": 2, "5": 2, "6": 2, "7 to 51": 23}, "modes_that_carry_the_most_heat": [{"branch": 3, "at": "q = (0, 1/7, 1/7)", "equivalent_wavevectors": 2, "frequency_cm-1": 40, "speed_km_per_s": 4.5, "lifetime_ps": 20, "percent_of_heat": 4.3}, {"branch": 3, "at": "q = (0, 0, 1/7)", "equivalent_wavevectors": 2, "frequency_cm-1": 30, "speed_km_per_s": 3.9, "lifetime_ps": 19, "percent_of_heat": 3.1}, {"branch": 3, "at": "q = (1/9, 0, 0)", "equivalent_wavevectors": 2, "frequency_cm-1": 32, "speed_km_per_s": 4.0, "lifetime_ps": 14, "percent_of_heat": 2.5}, {"branch": 2, "at": "q = (0, 1/7, 0)", "equivalent_wavevectors": 2, "frequency_cm-1": 20, "speed_km_per_s": 2.6, "lifetime_ps": 33, "percent_of_heat": 2.5}, {"branch": 3, "at": "q = (0, 1/7, 0)", "equivalent_wavevectors": 2, "frequency_cm-1": 37, "speed_km_per_s": 4.5, "lifetime_ps": 9.8, "percent_of_heat": 2.2}, {"branch": 2, "at": "q = (1/9, 0, 0)", "equivalent_wavevectors": 2, "frequency_cm-1": 21, "speed_km_per_s": 2.7, "lifetime_ps": 19, "percent_of_heat": 1.6}, {"branch": 3, "at": "q = (1/9, 1/7, 1/7)", "equivalent_wavevectors": 2, "frequency_cm-1": 42, "speed_km_per_s": 4.3, "lifetime_ps": 7.6, "percent_of_heat": 1.6}, {"branch": 2, "at": "q = (0, 0, 1/7)", "equivalent_wavevectors": 2, "frequency_cm-1": 21, "speed_km_per_s": 2.8, "lifetime_ps": 19, "percent_of_heat": 1.5}], "heat_capacity_weighted_anharmonic_linewidth_percent_of_frequency": 3.8, "cubic_forces_at_classical_thermal_displacements_percent_of_harmonic": 21, "four_phonon_percent_of_heat_carrying_phonons_scattering": 8, "tunnelling_percent_of_conductivity": 22}, "ground_state": {"method": "r²SCAN", "program": "dft", "energy_above_hull_meV_per_atom": 0, "magnetic_order": "antiferromagnetic", "kind_of_order_is_decided_in_this_method": false}, "notes_on_the_results": {"notes": ["The direction of the lowest principal value lies 31° from c.", "The conductivity would be 8% higher without four-phonon scattering, and unchanged in the relaxation-time approximation.", "Our own correction for the longest sound waves, which phono3py's mesh samples poorly, gives 12% of the conductivity.", "The grains' walls are taken to scatter every phonon. The conductivity in grains includes 0.38 W/(m K) of tunnelling, which was calculated again with the walls' scattering added to the modes' widths. The values by axis within one grain include tunnelling.", "Tunnelling isn't calculated again for the mean values without four-phonon scattering and with one isotope of each element, but is held at 0.38 W/(m K).", "By the fitted force constants, the lowest optical mode at Γ is 77 cm⁻¹, moving the atoms mostly along a, with 98% of its kinetic energy on Ba; and the lowest mode of the waves that double the cell, at q = (0, 0, 1/2), is 52 cm⁻¹, with 54% of its kinetic energy on Ba, 26% on F and 11% on Ga. A mode can be low because its atoms are heavy, so these shares needn't show which atom is held most loosely.", "A separate calculation of its harmonic spectrum, by frozen waves, found no imaginary mode at its own wavevectors.", "The remaining notes are on the crystal's structure and ground state.", "The magnetic order is undecided, since the lowest states are too close to rank with confidence.", "Without a U, the gap in r²SCAN of a compound with moments on an open d shell can be several times too narrow."]}, "run_times": {"this_property": ["Drawing of randomly displaced supercells: 4 s on 4 vCPUs (Intel Xeon).", "r²SCAN single point, 74 runs (spin-polarised): from 77 s (102 atoms, 12 k-points) to 22 min (170 atoms, 18 k-points) on 16 vCPUs, summing to 8.4 h.", "phono3py and FourPhonon, phonon Boltzmann transport with three-phonon scattering and randomly sampled four-phonon processes, after a fit of force constants to given forces (17 atoms, 441 three-phonon q-points): 17 min on 16 vCPUs (AMD EPYC).", "Together these used 139 vCPU-hours."]}}